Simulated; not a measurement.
{"formula": "MnRh3Ge2", "space_group": "P6_3/mmc", "property": "Bader charges", "method": {"name": "r²SCAN, with Bader's analysis of the density", "program": "our DFT code", "known_error": "In our tests on over 100 crystals, our DFT code's and VASP's mean charges of an element differed by 0.01 e in the median, and by about 0.3 e at most, in perchlorates, where our DFT code's match a calculation with all the electrons."}, "notes": ["Sites are numbered by element in the order of the structure's list, and are given only where an element's atoms differ by 0.05 e or more.", "A Bader charge is not an oxidation state: in a salt it's usually smaller, and in an alloy it also counts how the atoms share the space.", "Our own script averages the atoms' charges, and gives any maximum of the density on a bond between two like atoms of a non-metal or metalloid to those atoms.", "Electrons between the atoms, as in an electride, count as an atom's unless the density has a maximum there.", "The remaining notes are on the crystal's structure and ground state.", "r²SCAN can give a metal moments that are too large, or that the real one lacks, and can choose the wrong order."], "structure": {"cell": {"a": 4.197, "c": 11.43}, "sites": [["Mn", "2b", 0, 0, 0.25], ["Rh", "2a", 0, 0, 0], ["Rh", "4f", "1/3", "2/3", 0.1271], ["Ge", "4f", "1/3", "2/3", 0.598]], "relaxed_in": "r²SCAN", "starting_structure": "a calculated one from the Alexandria database"}, "values": {"mean_charges_e": {"Mn": 0.96, "Rh": -0.56, "Ge": 0.36}, "charges_of_unlike_sites_e": {"Rh1": -0.33, "Rh2": -0.67}, "mean_basin_volumes_Å3": {"Mn": 11.4, "Rh": 16.3, "Ge": 13.5}}, "ground_state": {"method": "r²SCAN", "program": "our DFT code", "energy_above_hull_meV_per_atom": 84, "magnetic_order": "antiferromagnetic"}, "run_times": {"this_property": ["Our DFT code, r²SCAN single point with Bader charges (12 atoms, 720 k-points, spin-polarised): 73 s on 16 vCPUs (Intel Xeon)."]}}